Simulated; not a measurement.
{"formula": "Ba4CaCu2O6(CO3)", "space_group": "Amm2", "property": "vacancy", "of": {"defect": "O vacancy", "site": ["O", "2a", 0, 0, 0.5295], "charge": 0}, "method": {"name": "r²SCAN supercell, relaxed in a fixed cell", "program": "dft", "known_error": "In 25 pure metals the vacancy's energy was 0.3 eV from the measured one on average and up to 1.1 eV off, and O's in twelve oxides 0.8 eV and up to 1.9; no alloy or metallic compound was checked, and of magnetic compounds only two oxides, whose O vacancies were 0.3 and 0.9 eV too high."}, "notes": ["It is in a supercell of 68 atoms that repeats every 11.5 Å.", "In the compound the chemical potential of O is at most its element's, and wherever it is lower, the vacancy costs less by as much.", "Only the neutral defect was calculated, though in a crystal with a gap a charged one may cost less.", "An element's sites are numbered in the order in which the structure lists them."], "caution": "Some of these results are doubtful; see the notes after them.", "values": {"formation_energy_with_its_atom_put_in_its_element_eV": 3.0, "the_same_with_no_atom_moved_eV": 3.88, "element_as": "O₂ molecules", "change_of_net_moment_muB": 0.0}, "structure": {"cell": {"a": 8.188, "b": 8.032, "c": 8.271}, "sites": [["Ba", "8f", 0.2333, 0.2479, 0], ["Ca", "2a", 0, 0, 0.254], ["Cu", "2a", 0, 0, 0.7512], ["Cu", "2b", 0.5, 0, 0.2672], ["C", "2b", 0.5, 0, 0.7776], ["O", "2a", 0, 0, 0.5295], ["O", "2a", 0, 0, 0.9748], ["O", "2b", 0.5, 0, 0.9342], ["O", "4c", 0.2812, 0, 0.2641], ["O", "4c", 0.3624, 0, 0.702], ["O", "4d", 0, 0.2253, 0.7513]], "relaxed_in": "r²SCAN", "starting_structure": "a calculated one from the Materials Project"}, "ground_state": {"method": "r²SCAN", "program": "dft", "energy_above_hull_meV_per_atom": 0, "magnetic_order": "none"}, "notes_on_the_results": {"notes": ["Of the sites that DFT relaxed, the cheapest is O1.", "Relaxing moves the nearest atom, Cu, by 0.21 Å inwards.", "The crystal's gap in r²SCAN is 0.57 eV, and the vacancy leaves 2.0 electrons in it, about 0.2 eV above the valence band.", "A learned potential (PET-OMat) gave DFT its first guesses, and found no other low minimum by pushing the atoms around this vacancy. Also relaxed: O6, 0.04 eV higher (its largest move is O's 0.39 Å and its highest filled level lies about 0.3 eV above the valence band); O2, 0.25 eV higher (its largest move is O's 0.87 Å, its shortest new contact is Cu–O at 3.14 Å and its highest filled level lies about 0.2 eV above the valence band). Further sites were relaxed only with that potential, which puts O3, O5 and O4 higher, though it can misrank them.", "The remaining notes are on the crystal's structure and ground state.", "At its size, the gap in r²SCAN is typically 20 to 40% too narrow, by our tests, and can be under half the real one."]}, "run_times": {"this_property": ["The learned potential PET-OMat, relaxations of a supercell with a vacancy (67 atoms, 6 defect positions): 2.7 min on 16 vCPUs (AMD EPYC).", "r²SCAN relaxation in a fixed cell, 6 runs (2×2×2 k-mesh): from 20 s (67 atoms, 10 steps) to 2.0 min (67 atoms, 12 steps) on 16 vCPUs, summing to 5.8 min.", "r²SCAN single point, 13 runs (67 atoms): from 19 s (2×2×2 k-mesh, spin-polarised) to 2.5 min (4×4×4 k-mesh) on 16 vCPUs, summing to 12 min.", "r²SCAN single point, 3 runs: from 18 s (17 atoms, 32 k-points) to 40 s (67 atoms, 2×2×2 k-mesh) on 4 vCPUs (Intel Xeon), summing to 97 s.", "Together these used 5.7 vCPU-hours.", "Its runs, timed or not, include those on the perfect crystal, but not any shared ones behind its element's energy."]}}